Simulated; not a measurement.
{"formula": "In2GaAs3", "space_group": "I-4m2", "property": "Bader charges", "method": {"name": "r²SCAN+rVV10, with Bader's analysis of the density", "program": "our DFT code", "known_error": "In our tests on over 100 crystals, our DFT code's and VASP's mean charges of an element differed by 0.01 e in the median, and by about 0.3 e at most, in perchlorates, where our DFT code's match a calculation with all the electrons."}, "notes": ["Sites are numbered by element in the order of the structure's list, and are given only where an element's atoms differ by 0.05 e or more.", "A Bader charge is not an oxidation state: in a salt it's usually smaller, and in an alloy it also counts how the atoms share the space.", "Our own script averages the atoms' charges, and gives any maximum of the density on a bond between two like atoms of a non-metal or metalloid to those atoms."], "caution": "The crystal's structure or ground state is in some doubt; see the notes after the results.", "values": {"mean_charges_e": {"In": 0.83, "Ga": 0.77, "As": -0.81}, "charges_of_unlike_sites_e": {"As1": -0.85, "As2": -0.79}, "mean_basin_volumes_Å3": {"In": 22.9, "Ga": 17.4, "As": 31.3}}, "structure": {"cell": {"a": 4.19, "c": 17.892}, "sites": [["In", "4e", 0, 0, 0.3373], ["Ga", "2a", 0, 0, 0], ["As", "2c", 0, 0.5, 0.25], ["As", "4f", 0, 0.5, 0.5748]], "relaxed_in": "r²SCAN+rVV10", "starting_structure": "a calculated one from the Materials Project"}, "ground_state": {"method": "r²SCAN+rVV10", "program": "our DFT code", "energy_above_hull_meV_per_atom": 21, "magnetic_order": "none"}, "notes_on_the_results": {"notes": ["The remaining notes are on the crystal's structure and ground state.", "In r²SCAN+rVV10, a gap as narrow as this crystal's is often half the real one, or less."]}, "run_times": {"this_property": ["Our DFT code, r²SCAN+rVV10 single point with Bader charges (6 atoms, 243 k-points): 15 s on 4 vCPUs (AMD EPYC)."]}}